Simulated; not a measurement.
{"material": "amorphous Si₀.₉B₀.₁O₁.₉₅ on monolayer WSe₂", "family": "amorphous insulators on monolayer channels", "design": {"channel": "WSe2", "host": "Si", "guest": "B", "share": 0.1, "nitrogen": 0}, "what": "one periodic stack of amorphous Si₀.₉B₀.₁O₁.₉₅ and monolayer WSe₂, with two interfaces", "formula": "W12B4H8O90Se24Si40", "method": "A stack is periodic, with one perfect trigonal prismatic sheet of 12 formula units between the two faces of a film of the insulator. The film was melted and quenched alone by the learned potential PET-MAD, with every mass set to 25 u, and four hydrogens on each face, which extra anions balance (two H₂O in an oxide). Restraints kept it within 21 Å, the anions apart, and each hydrogen on an anion near its face. That potential, with D3's dispersion, laid the sheet on the film and set the stack's height. Then r²SCAN+rVV10 relaxed its atoms for up to about eight steps at Γ, and r²SCAN at one other k-point lined up the sheet and the film's middle by the potentials at their atoms. The insulator's edges are medians over 6 cells of the glass alone, which PET-MAD quenched and r²SCAN relaxed. They are from PBE0 with 1/ε∞ of exact exchange, in one snapshot of PET-MAD's zero-point and 300 K vibrations. The sheet is cut from the 2H crystal, as r²SCAN+rVV10 relaxes that. Its edges are the free sheet's in HSE06, each moved as spin–orbit coupling moves r²SCAN's. The code is our DFT code, but for the crystal, the spin–orbit shifts and the glass's ε∞, which are VASP's.", "check_against_measurements": {"summary": "This method failed its check, against 20 barriers for holes by photoemission on MoS₂ and WS₂ of one or more layers. A change of insulator was 1.31 eV off (root mean square), where 0.5 was allowed and predicting no change gives 1.28. The values were 1.0 eV off, and the worst, one each of TiO₂ and ZnO, 2.5 eV. Three changes of channel on silica were 0.95 eV off, against 0.57. Six conduction edges by internal photoemission were from 0.4 eV too low to 1.4 eV too high. These figures are from before hydrogen was tethered to the anions in the melt. The channel's gap, which the barrier for electrons subtracts, is unchecked, as are the density, the permittivity and the bonds.", "properties": {}}, "caveats": ["The barriers rest on the dipoles of the film's faces, which the potential and the assumed amount of hydrogen set, and the standard errors leave that out. The potential feels no long-range field, and nothing keeps a film unpolarised. So a stack's barriers are for the film's middle, between faces whose own can differ by 2 eV. An insulator that is grown on a sheet may meet it quite differently, and its screening of the sheet's gap isn't included.", "A stack has a gap if r²SCAN gives it over 0.3 eV at its one k-point. The others are averaged in, and the mean is unsound if they are the majority.", "By our own rule, a cell is partly crystallised if its cations' strongest Bragg peak is over half a perfect crystal's. Glassy ones have 0.15 to 0.4 of it, and some lie between.", "The hybrid's gaps of these glasses can miss those of real films by about 2 eV either way. Silica's is 9.9 eV against a measured 8.9 (Afanas'ev and Stesmans, 2000).", "The quick quench leaves defects in some films, such as molecules of water, or silicon with under four anions."], "against_photoemission": "This very pair wasn't compared. In the check's SiO₂ on multilayer WSe₂, the insulator's conduction edge over the channel's valence edge is 0.41 eV below one group's measured value. This design may miss by another amount.", "this_stack": {"electron_barrier_ev": 2.566, "hole_barrier_ev": 5.691, "r2scan_gap_at_one_k_point_ev": 2.294}, "mean_of_all_stacks": {"electron_barrier_ev": 2.631, "hole_barrier_ev": 5.627, "percent_with_a_gap": 93.75}, "partly_crystallised": false, "strongest_bragg_peak_of_the_cations": 0.224, "closest_pair_across_without_hydrogen": {"atoms": "Se–O", "angstrom": 3.02}, "hydrogens_on_no_anion": 0, "oxygens_with_two_or_more_hydrogens": 1, "silicons_with_under_four_anions": 0, "quench_ps": 13.8, "structure_from_learned_potential": {"lattice_angstrom": [[11.424, 0.0, 0.0], [-5.712, 9.894, 0.0], [0.0, 0.0, 28.53]], "sites_fractional": [["W", 0.1722, 0.6768, 0.0578], ["Se", 0.8375, 0.3427, 0.9998], ["Se", 0.8408, 0.3441, 0.1164], ["W", 0.3385, 0.0099, 0.0586], ["Se", 0.005, 0.6759, 0.9996], ["Se", 0.0054, 0.6774, 0.1157], ["W", 0.172, 0.1764, 0.0577], ["Se", 0.8376, 0.8429, 0.0], ["Se", 0.8399, 0.8443, 0.1169], ["W", 0.3395, 0.5094, 0.0579], ["Se", 0.0051, 0.1755, 0.9991], ["Se", 0.0066, 0.1778, 0.116], ["W", 0.5052, 0.8446, 0.0597], ["Se", 0.1729, 0.5099, 0.9993], ["Se", 0.1724, 0.508, 0.1148], ["W", 0.5055, 0.343, 0.0585], ["Se", 0.1728, 0.0097, 0.9997], ["Se", 0.1711, 0.0101, 0.1165], ["W", 0.6729, 0.6772, 0.0589], ["Se", 0.3401, 0.3435, 0.9997], ["Se", 0.3379, 0.3425, 0.1164], ["W", 0.8401, 0.0105, 0.0586], ["Se", 0.5063, 0.6799, 0.0017], ["Se", 0.5051, 0.6758, 0.1171], ["W", 0.6721, 0.1772, 0.0589], ["Se", 0.3402, 0.844, 0.0004], ["Se", 0.3366, 0.8426, 0.1172], ["W", 0.8389, 0.5099, 0.0583], ["Se", 0.5057, 0.1766, 0.0004], ["Se", 0.5051, 0.1767, 0.117], ["W", 0.0053, 0.8437, 0.0579], ["Se", 0.6724, 0.5102, 0.0007], ["Se", 0.6727, 0.5099, 0.1169], ["W", 0.0052, 0.3422, 0.0573], ["Se", 0.6718, 0.0103, 0.0015], ["Se", 0.6742, 0.0115, 0.1174], ["O", 0.3004, 0.3639, 0.669], ["Si", 0.3123, 0.8221, 0.3124], ["O", 0.2834, 0.7381, 0.5997], ["O", 0.9002, 0.9396, 0.3923], ["O", 0.6568, 0.9107, 0.2778], ["Si", 0.6139, 0.0209, 0.2938], ["Si", 0.8932, 0.2964, 0.8369], ["O", 0.2054, 0.4783, 0.5856], ["O", 0.9217, 0.07, 0.2189], ["O", 0.8159, 0.6822, 0.3923], ["O", 0.663, 0.0534, 0.3477], ["Si", 0.8358, 0.2683, 0.7289], ["O", 0.0641, 0.8522, 0.4147], ["O", 0.1142, 0.2834, 0.5238], ["O", 0.8395, 0.9692, 0.7216], ["Si", 0.2446, 0.5942, 0.624], ["O", 0.6492, 0.4678, 0.6047], ["O", 0.5737, 0.3372, 0.6881], ["Si", 0.4684, 0.0535, 0.8052], ["O", 0.6989, 0.2036, 0.4168], ["O", 0.6694, 0.641, 0.5342], ["O", 0.3262, 0.1749, 0.7149], ["O", 0.8028, 0.571, 0.6812], ["Si", 0.2574, 0.8544, 0.6202], ["O", 0.3697, 0.7522, 0.3477], ["O", 0.6096, 0.805, 0.4979], ["O", 0.8437, 0.8043, 0.4722], ["O", 0.1868, 0.7037, 0.2806], ["Si", 0.6602, 0.7736, 0.2912], ["O", 0.2447, 0.8882, 0.3457], ["O", 0.5963, 0.042, 0.4935], ["Si", 0.5589, 0.5309, 0.8607], ["Si", 0.7038, 0.0129, 0.8503], ["Si", 0.3842, 0.8172, 0.7558], ["Si", 0.4379, 0.2367, 0.5093], ["O", 0.7036, 0.1714, 0.2673], ["O", 0.8864, 0.8178, 0.787], ["B", 0.5763, 0.0605, 0.7202], ["O", 0.641, 0.6759, 0.7626], ["O", 0.5022, 0.368, 0.863], ["O", 0.5422, 0.6464, 0.2623], ["O", 0.5205, 0.1329, 0.7502], ["O", 0.8353, 0.4004, 0.7158], ["Si", 0.7626, 0.6605, 0.7868], ["Si", 0.08, 0.5934, 0.4199], ["O", 0.1618, 0.801, 0.6657], ["O", 0.2355, 0.5288, 0.4938], ["O", 0.7602, 0.9481, 0.8129], ["O", 0.7898, 0.5476, 0.7654], ["O", 0.506, 0.8663, 0.4259], ["Si", 0.1358, 0.4324, 0.5351], ["O", 0.1214, 0.5555, 0.6606], ["O", 0.3879, 0.532, 0.7372], ["B", 0.6732, 0.4708, 0.3224], ["O", 0.3936, 0.0029, 0.6328], ["O", 0.093, 0.5752, 0.2032], ["Si", 0.4092, 0.5178, 0.6818], ["O", 0.4565, 0.552, 0.8272], ["Si", 0.0416, 0.6061, 0.2521], ["O", 0.8557, 0.4054, 0.8577], ["O", 0.09, 0.124, 0.6833], ["O", 0.5616, 0.5545, 0.6717], ["Si", 0.6701, 0.5052, 0.5498], ["O", 0.4959, 0.9267, 0.7186], ["O", 0.0549, 0.356, 0.8373], ["O", 0.5546, 0.5824, 0.913], ["O", 0.378, 0.617, 0.6513], ["Si", 0.2395, 0.4829, 0.4399], ["O", 0.0125, 0.0979, 0.7759], ["Si", 0.8883, 0.4587, 0.5061], ["O", 0.9134, 0.1762, 0.3888], ["O", 0.4478, 0.9445, 0.2865], ["O", 0.3702, 0.6, 0.4138], ["Si", 0.8899, 0.7308, 0.2854], ["Si", 0.9802, 0.1176, 0.7198], ["O", 0.8173, 0.5286, 0.5344], ["O", 0.5057, 0.1992, 0.4666], ["O", 0.5885, 0.039, 0.8264], ["Si", 0.7805, 0.1856, 0.3748], ["Si", 0.4874, 0.6288, 0.7774], ["Si", 0.1246, 0.6677, 0.6969], ["O", 0.6068, 0.6277, 0.4376], ["O", 0.4614, 0.7548, 0.7843], ["O", 0.2827, 0.1948, 0.4983], ["B", 0.8571, 0.538, 0.7224], ["O", 0.5984, 0.4769, 0.3592], ["Si", 0.6165, 0.9276, 0.4677], ["O", 0.4366, 0.1537, 0.5552], ["Si", 0.7827, 0.3269, 0.2913], ["O", 0.1038, 0.4652, 0.4137], ["O", 0.7723, 0.5878, 0.3037], ["Si", 0.6409, 0.1874, 0.469], ["O", 0.2342, 0.7234, 0.4292], ["O", 0.8436, 0.3149, 0.3408], ["Si", 0.8696, 0.9479, 0.777], ["O", 0.253, 0.705, 0.731], ["O", 0.8191, 0.1589, 0.8695], ["O", 0.966, 0.5533, 0.4603], ["O", 0.2412, 0.3438, 0.4404], ["O", 0.6581, 0.3541, 0.3034], ["O", 0.283, 0.1645, 0.6224], ["O", 0.9986, 0.6291, 0.7286], ["O", 0.3472, 0.9071, 0.7915], ["Si", 0.2489, 0.2057, 0.6721], ["Si", 0.6814, 0.7166, 0.4855], ["Si", 0.9095, 0.821, 0.4204], ["O", 0.8106, 0.8101, 0.2706], ["O", 0.0394, 0.64, 0.3714], ["Si", 0.6541, 0.487, 0.6611], ["Si", 0.0904, 0.8013, 0.3643], ["Si", 0.9098, 0.0624, 0.4229], ["O", 0.2059, 0.9244, 0.581], ["O", 0.7006, 0.1369, 0.7053], ["O", 0.9989, 0.4409, 0.5358], ["O", 0.6384, 0.9032, 0.8926], ["Si", 0.3726, 0.7412, 0.4044], ["O", 0.8263, 0.2451, 0.7853], ["O", 0.4993, 0.3335, 0.7802], ["B", 0.4781, 0.2865, 0.8258], ["Si", 0.3338, 0.0733, 0.5963], ["O", 0.7119, 0.6111, 0.8408], ["Si", 0.4814, 0.254, 0.731], ["O", 0.916, 0.4534, 0.2663], ["O", 0.7708, 0.0097, 0.4505], ["O", 0.0372, 0.1064, 0.4573], ["O", 0.5397, 0.3931, 0.521], ["O", 0.9585, 0.2454, 0.7108], ["O", 0.4316, 0.1507, 0.8339], ["O", 0.97, 0.6985, 0.2448], ["O", 0.6381, 0.7259, 0.3462], ["Si", 0.6558, 0.6259, 0.3838], ["Si", 0.1693, 0.2295, 0.481], ["O", 0.7649, 0.3077, 0.4969], ["O", 0.0014, 0.819, 0.324], ["H", 0.184, 0.6419, 0.195], ["H", 0.8873, 0.989, 0.2376], ["H", 0.5428, 0.657, 0.2289], ["H", 0.8673, 0.1089, 0.228], ["H", 0.0839, 0.2977, 0.8233], ["H", 0.6372, 0.9403, 0.923], ["H", 0.5796, 0.6768, 0.9131], ["H", 0.8483, 0.4646, 0.8352]]}, "structure_after_r2scan": {"lattice_angstrom": [[11.424, 0.0, 0.0], [-5.712, 9.894, 0.0], [0.0, 0.0, 28.53]], "sites_fractional": [["W", 0.2391, 0.7314, 0.0612], ["Se", 0.9051, 0.3975, 0.0026], ["Se", 0.9041, 0.3961, 0.1197], ["W", 0.4053, 0.0643, 0.0616], ["Se", 0.0719, 0.7308, 0.0028], ["Se", 0.0722, 0.7317, 0.1196], ["W", 0.2382, 0.2308, 0.0619], ["Se", 0.9052, 0.8975, 0.003], ["Se", 0.9062, 0.8979, 0.1205], ["W", 0.4063, 0.5633, 0.0613], ["Se", 0.0718, 0.2302, 0.003], ["Se", 0.0715, 0.2311, 0.1204], ["W", 0.5716, 0.8982, 0.0621], ["Se", 0.2392, 0.5638, 0.0028], ["Se", 0.2403, 0.5639, 0.1187], ["W", 0.5718, 0.3974, 0.0616], ["Se", 0.2388, 0.0647, 0.0031], ["Se", 0.2383, 0.0639, 0.1202], ["W", 0.7401, 0.7312, 0.0619], ["Se", 0.4043, 0.3956, 0.0032], ["Se", 0.4055, 0.3973, 0.1203], ["W", 0.9057, 0.0639, 0.0619], ["Se", 0.5732, 0.7326, 0.0041], ["Se", 0.5724, 0.7307, 0.1203], ["W", 0.7382, 0.2311, 0.0612], ["Se", 0.4059, 0.8982, 0.003], ["Se", 0.4045, 0.8975, 0.1204], ["W", 0.9055, 0.5638, 0.0615], ["Se", 0.5714, 0.231, 0.0028], ["Se", 0.5722, 0.2309, 0.1201], ["W", 0.0718, 0.8977, 0.0614], ["Se", 0.739, 0.5642, 0.0032], ["Se", 0.7392, 0.5638, 0.1203], ["W", 0.0711, 0.3967, 0.0613], ["Se", 0.7387, 0.064, 0.0034], ["Se", 0.739, 0.0652, 0.1202], ["O", 0.2717, 0.3466, 0.6713], ["Si", 0.2972, 0.8076, 0.3118], ["O", 0.2744, 0.7312, 0.6018], ["O", 0.8898, 0.9277, 0.3923], ["O", 0.6434, 0.8981, 0.2768], ["Si", 0.5996, 0.0068, 0.2934], ["Si", 0.8546, 0.2862, 0.8275], ["O", 0.1929, 0.4717, 0.5854], ["O", 0.9164, 0.0741, 0.2199], ["O", 0.8012, 0.6682, 0.3918], ["O", 0.6494, 0.0374, 0.3474], ["Si", 0.8104, 0.2449, 0.7222], ["O", 0.0491, 0.8359, 0.4141], ["O", 0.1029, 0.2724, 0.525], ["O", 0.8145, 0.9501, 0.7191], ["Si", 0.2303, 0.5844, 0.6249], ["O", 0.6286, 0.451, 0.6039], ["O", 0.5521, 0.3161, 0.6866], ["Si", 0.4535, 0.0385, 0.8048], ["O", 0.6827, 0.1868, 0.4167], ["O", 0.654, 0.6253, 0.5331], ["O", 0.3046, 0.1587, 0.7146], ["O", 0.7794, 0.5516, 0.6803], ["Si", 0.2483, 0.8469, 0.6228], ["O", 0.3541, 0.7375, 0.3475], ["O", 0.5941, 0.7901, 0.498], ["O", 0.8288, 0.7901, 0.4717], ["O", 0.172, 0.6894, 0.2805], ["Si", 0.6477, 0.7615, 0.2897], ["O", 0.2292, 0.8726, 0.3455], ["O", 0.5828, 0.0274, 0.4938], ["Si", 0.5488, 0.52, 0.8618], ["Si", 0.695, 0.0071, 0.849], ["Si", 0.3648, 0.8005, 0.7566], ["Si", 0.4219, 0.2209, 0.5088], ["O", 0.688, 0.1577, 0.2676], ["O", 0.8716, 0.8063, 0.7838], ["B", 0.5502, 0.0424, 0.7172], ["O", 0.6237, 0.6616, 0.7618], ["O", 0.4931, 0.3575, 0.8617], ["O", 0.5277, 0.6327, 0.2626], ["O", 0.4995, 0.1148, 0.7486], ["O", 0.8161, 0.3835, 0.7156], ["Si", 0.7474, 0.6496, 0.786], ["Si", 0.0632, 0.5782, 0.4196], ["O", 0.156, 0.7941, 0.669], ["O", 0.2218, 0.5161, 0.4937], ["O", 0.7488, 0.936, 0.8128], ["O", 0.7714, 0.5334, 0.7647], ["O", 0.4878, 0.8505, 0.4263], ["Si", 0.1229, 0.4214, 0.5353], ["O", 0.104, 0.545, 0.66], ["O", 0.3696, 0.5138, 0.7395], ["B", 0.658, 0.4578, 0.3219], ["O", 0.3835, 0.9972, 0.6343], ["O", 0.0779, 0.5539, 0.2039], ["Si", 0.3861, 0.4991, 0.684], ["O", 0.4451, 0.543, 0.8292], ["Si", 0.0275, 0.5905, 0.2514], ["O", 0.7732, 0.3647, 0.8385], ["O", 0.0671, 0.1005, 0.6793], ["O", 0.5358, 0.5306, 0.6717], ["Si", 0.6533, 0.4896, 0.5492], ["O", 0.4717, 0.9079, 0.7176], ["O", 0.016, 0.3888, 0.8294], ["O", 0.5455, 0.5634, 0.9151], ["O", 0.3587, 0.6023, 0.6542], ["Si", 0.2231, 0.468, 0.4398], ["O", 0.9937, 0.0852, 0.7703], ["Si", 0.8726, 0.4438, 0.5058], ["O", 0.8988, 0.1629, 0.3895], ["O", 0.4335, 0.9303, 0.2866], ["O", 0.3532, 0.5839, 0.4131], ["Si", 0.8752, 0.7159, 0.2838], ["Si", 0.9553, 0.0977, 0.7145], ["O", 0.801, 0.512, 0.5348], ["O", 0.4897, 0.1823, 0.4664], ["O", 0.5736, 0.0214, 0.8238], ["Si", 0.7652, 0.17, 0.3746], ["Si", 0.4717, 0.6149, 0.7787], ["Si", 0.1086, 0.6545, 0.698], ["O", 0.5922, 0.616, 0.4366], ["O", 0.4457, 0.741, 0.7842], ["O", 0.2666, 0.1793, 0.4984], ["B", 0.8368, 0.5212, 0.7212], ["O", 0.583, 0.4648, 0.3585], ["Si", 0.5998, 0.9115, 0.4675], ["O", 0.4219, 0.1393, 0.555], ["Si", 0.7674, 0.313, 0.2914], ["O", 0.0862, 0.4491, 0.4143], ["O", 0.7565, 0.5745, 0.3028], ["Si", 0.6256, 0.1717, 0.4688], ["O", 0.2173, 0.7072, 0.429], ["O", 0.827, 0.3003, 0.3412], ["Si", 0.8522, 0.9356, 0.7744], ["O", 0.2315, 0.6842, 0.7337], ["O", 0.8077, 0.1594, 0.8639], ["O", 0.9488, 0.5385, 0.46], ["O", 0.2242, 0.3285, 0.4409], ["O", 0.643, 0.3403, 0.3038], ["O", 0.2734, 0.1591, 0.622], ["O", 0.9775, 0.6146, 0.7265], ["O", 0.3297, 0.8922, 0.792], ["Si", 0.2276, 0.1896, 0.6718], ["Si", 0.6665, 0.7027, 0.4846], ["Si", 0.8954, 0.8065, 0.4199], ["O", 0.7974, 0.7967, 0.2692], ["O", 0.023, 0.6238, 0.371], ["Si", 0.6307, 0.4667, 0.6604], ["Si", 0.0744, 0.7854, 0.3634], ["Si", 0.8946, 0.0478, 0.423], ["O", 0.1931, 0.914, 0.5838], ["O", 0.6702, 0.1199, 0.6983], ["O", 0.9842, 0.4269, 0.5353], ["O", 0.6375, 0.908, 0.894], ["Si", 0.3557, 0.7255, 0.404], ["O", 0.8049, 0.2083, 0.7772], ["O", 0.4824, 0.3181, 0.779], ["B", 0.4674, 0.2744, 0.8251], ["Si", 0.3214, 0.0641, 0.5972], ["O", 0.6998, 0.6036, 0.8401], ["Si", 0.4607, 0.2362, 0.7304], ["O", 0.9004, 0.4401, 0.2672], ["O", 0.7525, 0.9906, 0.4489], ["O", 0.0187, 0.0925, 0.4592], ["O", 0.5239, 0.3777, 0.5198], ["O", 0.9306, 0.2216, 0.7011], ["O", 0.4214, 0.1387, 0.8334], ["O", 0.956, 0.683, 0.2438], ["O", 0.6271, 0.7165, 0.3453], ["Si", 0.6418, 0.6144, 0.3826], ["Si", 0.1533, 0.2154, 0.4817], ["O", 0.7494, 0.2926, 0.4966], ["O", 0.9853, 0.8026, 0.3232], ["H", 0.1727, 0.6067, 0.1967], ["H", 0.8799, 0.9892, 0.2364], ["H", 0.5247, 0.6374, 0.2289], ["H", 0.8523, 0.1037, 0.2261], ["H", 0.074, 0.3519, 0.8236], ["H", 0.6478, 0.9506, 0.9241], ["H", 0.5706, 0.6566, 0.9201], ["H", 0.7827, 0.4333, 0.816]]}, "definitions": "The barrier for holes is the channel's valence edge less the insulator's, and that for electrons is the insulator's conduction edge less the channel's. By our own rule, the glass's valence edge passes over one filled level for every 20 anions, which in oxides usually puts it 0.2 to 0.7 eV under the highest, and with nitrogen can put it further. Its conduction edge passes over up to as many empty levels that are spread over fewer than ten atoms.", "run_times": ["r²SCAN and HSE06 on the channel in our DFT code, 2 runs (3 to 12 atoms): 24 to 45 s each on 16 vCPUs (AMD EPYC, Intel Xeon).", "melt, quench and vibrations of the glass with PET-MAD, 6 runs (118 atoms): 2,269 to 2,342 s each on 4 vCPUs (AMD EPYC).", "r²SCAN relaxation of the glass in our DFT code, 6 runs (118 atoms): 123 to 298 s each on 16 vCPUs (AMD EPYC).", "levels of the glass in our DFT code, once with HSE06 and twice with dielectric-dependent PBE0, 6 runs (118 atoms): 240 to 403 s each on 16 vCPUs (AMD EPYC, Intel Xeon).", "melt and quench of the film with PET-MAD, 16 runs (142 atoms): 2,464 to 4,456 s each on 4 vCPUs (AMD EPYC).", "relaxation of the sheet on the film with PET-MAD and D3, 16 runs (178 atoms): 464 to 859 s each on 4 vCPUs (AMD EPYC).", "r²SCAN+rVV10 relaxation of the stack in our DFT code, 16 runs (178 atoms): 74 to 267 s each on 16 vCPUs (AMD EPYC, Intel Xeon)."]}